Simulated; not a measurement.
{"formula": "K2NaScF6", "space_group": "Fm-3m", "property": "electric field gradients and quadrupole couplings", "method": {"name": "r²SCAN", "program": "dft", "known_error": "In our tests on 74 crystals, 83 quadrupole couplings of various elements lay typically 10% from the measured ones, and within 25% four times in five, though small ones can be far off."}, "notes": ["The gradients are for atoms at rest. Vzz is the tensor's principal value of largest size.", "The remaining notes are on the crystal's structure and ground state.", "The gap of a halide in r²SCAN is typically 25 to 35% too narrow, by our tests."], "values": {"sites": {"K": {"Vzz_1e21_V_per_m2": 0.0}, "Na": {"Vzz_1e21_V_per_m2": 0.0}, "Sc": {"Vzz_1e21_V_per_m2": 0.0}, "F": {"Vzz_1e21_V_per_m2": 1.4, "asymmetry": 0.0, "Vzz_axis": "along ⟨100⟩ (along its bonds to Na and Sc)"}}}, "structure": {"cell": {"a": 8.436}, "sites": [["K", "8c", 0.25, 0.25, 0.25], ["Na", "4a", 0, 0, 0], ["Sc", "4b", 0.5, 0.5, 0.5], ["F", "24e", 0.2622, 0, 0]], "relaxed_in": "r²SCAN", "starting_structure": "a measured one from the Crystallography Open Database"}, "ground_state": {"method": "r²SCAN", "program": "dft", "energy_above_hull_meV_per_atom": 0, "magnetic_order": "none"}, "notes_on_the_results": {"notes": ["Among the atoms of F, Vzz lies along 3 different directions.", "By Löwdin's projections, F's p orbital along the axis of Vzz holds 1.88 electrons, and the two across it 1.92 each on average. These counts move charge from anions to cations, so they compare only between sites with like neighbours, and to about 0.03 electron. In our tests an imbalance of under 0.2 electron followed the gradient poorly."]}, "run_times": {"this_property": ["r²SCAN single point with electric field gradients (10 atoms, 7×7×7 k-mesh): 6 s on 4 vCPUs (AMD EPYC).", "r²SCAN single point (10 atoms, 7×7×7 k-mesh): 4 s on 4 vCPUs (AMD EPYC).", "Together these used 40 vCPU-seconds."]}}